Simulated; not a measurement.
{"formula": "CsAg3Se2", "space_group": "C2/m", "property": "effective masses", "method": {"name": "r²SCAN+rVV10 without spin–orbit coupling or phonons, as the bare bands' conductivity masses, averaged over each edge's carriers at 300 K", "program": "The DFT code and BoltzTraP2 26.3.1"}, "notes": ["A carrier's mass is the harmonic mean over directions.", "The distance to the next band is the least at one k-point, among the states within 0.1 eV of the edge.", "Coordinates of k are in the reciprocal axes of the conventional cell.", "The remaining notes are on the crystal's structure and ground state.", "r²SCAN+rVV10 puts Cu's and Ag's filled d levels too high, so such a compound's gap is typically 0.6 to 1.1 eV too narrow, and can close."], "caution": "Some of these results are doubtful; see the notes after them.", "values": {"electron_mass_mₑ": 0.21, "electron_masses_by_direction_mₑ": {"along b": 0.2, "at 27° from [101]": 0.21, "at 7° from [10−1]": 0.22}, "electron_density_of_states_mass_mₑ": 0.19, "effective_density_of_conduction_states_at_300_K_per_cm3": 2.2e+18, "conduction_bottom_at": "Γ", "distance_to_the_next_conduction_band_eV": 1.15, "hole_mass_mₑ": 0.67, "hole_masses_by_direction_mₑ": {"along b": 0.25, "at 5° from the normal to the bc plane": 3.1, "at 5° from c": 5.8}, "hole_density_of_states_mass_mₑ": 2.1, "effective_density_of_valence_states_at_300_K_per_cm3": 7.7e+19, "valence_top_at": "near k = (0.27, 0, −0.24)", "distance_to_the_next_valence_band_eV": 0.01}, "structure": {"cell": {"a": 16.583, "b": 4.377, "c": 9.137, "beta": 112.23}, "sites": [["Cs", "4i", 0.138, 0, 0.0459], ["Ag", "4i", 0.0573, 0, 0.4051], ["Ag", "4i", 0.3112, 0, 0.5573], ["Ag", "4i", 0.4128, 0, 0.3638], ["Se", "4i", 0.1948, 0, 0.6879], ["Se", "4i", 0.4767, 0, 0.776]], "relaxed_in": "r²SCAN+rVV10", "starting_structure": "a measured one from the Crystallography Open Database"}, "ground_state": {"method": "r²SCAN+rVV10", "program": "dft", "energy_above_hull_meV_per_atom": 0, "magnetic_order": "none"}, "notes_on_the_results": {"notes": ["The valence band comes within 0.02 eV of its top at Γ too.", "The gap of these bands, 0.48 eV, is well under HSE06's with spin–orbit coupling, 0.95, so a light band's mass is probably too light."], "on_the_method": {"known_error": "These bands' gap is far from HSE06's, which our tests don't cover, and a light band's mass can then be off by a factor of two or more."}}, "run_times": {"this_property": ["r²SCAN+rVV10 single point with band energies, 6 runs (12 atoms, 80 k-points): from 13 s (bands at 58 k-points) to 31 s (bands at 253 k-points) on 16 vCPUs (AMD EPYC), summing to 2.1 min.", "BoltzTraP2, band interpolation and Boltzmann transport (12 atoms, 5 bands, 670 irreducible k-points): 24 s on 4 vCPUs (Intel Xeon).", "Together these used 35 vCPU-minutes."]}}